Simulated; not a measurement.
{"step": "H in the S vacancy → the vacancy + H on a nearby anion, in a cell of charge +1", "site": "a vacancy of S", "place": "1.5 Å into the monolayer MoS₂ from interface 2, monolayer MoS₂ over amorphous HfO₂", "stack": "amorphous HfO₂ on monolayer MoS₂", "series": ["the reactions of one S vacancy (at S14, a vacancy of S) in a stack of amorphous HfO₂ on monolayer MoS₂, by the reagent", "H in the S vacancy → the vacancy + H on a nearby anion, in a cell of charge +1, at the vacancy that S14 leaves in a stack of amorphous HfO₂ on monolayer MoS₂, and in stacks of the same bonding, by the sheet's metal"], "model": "The clean cell has 198 atoms and is 12.7 × 11.0 Å in the plane. It repeats 6 Å of monolayer MoS₂ and 13 Å of amorphous HfO₂, with no vacuum. The periodic stack alternates unstrained monolayer MoS₂ with amorphous HfO₂, whose outermost O atoms are 11 Å apart, across van der Waals gaps. One S atom has a weak bond of 2.9 Å to an exposed Hf. The oxide's faces have 2.9 hydroxyl groups per nm². The oxide was melted and quenched alone, between flat walls, on the learned potential NEP89, and then annealed on the learned potential PET-MAD, while a restraint kept the film from polarising along the normal. This one was chosen from 8 that r²SCAN+rVV10 relaxed, by their energies, gaps, built-in fields and odd coordinations. r²SCAN+rVV10 aged it by keeping whichever of 252 local disturbances lowered it without ordering the glass further, and relaxed its atoms and its period. It is one model of many possible local structures.", "method": "Plane-wave PAW DFT in our DFT code, with waves that fade out about a cutoff of 510 eV and end at 561, the one k-point (¼, ¼, ¼) and 0.01 eV of Gaussian smearing. A model of springs sketched routes for this step, with its possible partners and the sides from which they meet. A learned potential followed those, and proposed 4 routes. The meta-GGA r²SCAN took a single point at each one's top, and relaxed the ends of each, with all atoms free in a fixed lattice. It ran a climbing-image nudged elastic band of five inner images on 3 of them, and the one with about the lowest top is given, with a preference for the named bonds and for low ends. The screened hybrid HSE06 then relaxed that route's ends and band again. The values in the double range-separated hybrid HISS are single points on HSE06's structures. In this stack r²SCAN has rVV10 and HSE06 has D3(BJ), and the others have no dispersion. A charge's periodic images are removed by this study's own solution of Komsa and Pasquarello's model for layered dielectrics. A band edge is the bulk's in the same functional, lined up by the potential in its layer. In the model that corrects for periodic images, the sheet has its bulk crystal's permittivities over one layer's spacing, and a further 0.6 Å of vacuum, with smoothed edges, parts it from the insulator on each side. That width was fitted to the far atoms' potentials in 58 charged states of such stacks with glasses, and in five with h-BN. Every functional's start, top and end were solved with a search for lower electronic states. This is one step at one site of one model, and another mechanism can be lower. The energies have no vibrations, tunnelling or temperature.", "known_errors": "Against 10 measured activation energies of H₂'s reaction with dangling bonds and of the H's loss, with zero-point terms, HSE06 was 0.35 eV off on average (16% of their size). That missed our marks, but beat predicting no change between like cases. The others' mean misses were: HISS 0.36 eV (17%), r²SCAN 0.39 eV (18%). At the Si and Ge of a channel, its barriers counted from H₂ in the gas were on average 0.33 eV too low (21%), and its energies to free an H atom 0.48 eV too high (18%). Some of the measured barriers count from H₂ dissolved in the oxide, which could move that first error by 0.1 eV (6%) either way. Those are all in Si, SiGe, SiC or SiO₂, and no other material's, passivant's or step's energy was checked. In 162 cases drawn at random, a wider search from another seed found a top over 0.1 eV lower in r²SCAN for 11, by up to 1.05 eV (65% of its barrier). In 124 cases, VASP's r²SCAN barrier on the same structures differed by 0.01 eV on average (0.9%).", "notes": ["In r²SCAN another route's end, with the products placed otherwise, lies 0.53 eV under this one's, so the barrier from there is that much higher."], "conventions": "The reaction energy is the end's less the start's. Each is this route's own local minimum, with the reactants or the products side by side, and their lowest form can lie well under it. Atoms keep their numbers in the clean stack, but for added ones and the site's own H, which follow those, and z runs across the layers. Each near atom is given in one periodic image, so a bond may cross the cell's edge. An IAO charge is an atom's charge in our DFT code's intrinsic atomic orbitals. This thin cell's gap is wider than the bulk's, so it can hold a carrier on atoms that it would leave in a thick layer.", "bonds_in_HSE06": {"broken": ["Mo12–H199", "Mo23–H199", "Mo26–H199"], "formed": ["O158–H199"]}, "barrier_eV": {"HSE06": 1.71, "HISS": 1.76, "r²SCAN": 1.67}, "reverse_barrier_eV": {"HSE06": 2.52, "HISS": 2.72, "r²SCAN": 2.31}, "reaction_energy_eV": {"HSE06": -0.81, "HISS": -0.96, "r²SCAN": -0.64}, "agreement_of_the_functionals": {"spread_of_the_barrier": "0.09 eV, or 5% of HSE06's barrier", "all_give_the_reaction_energy_one_sign": true}, "paths": {"HSE06": {"distance_along_it_angstrom": [0.0, 0.76, 1.73, 2.67, 3.62, 4.54, 5.56], "uncorrected_energy_eV": [0.0, 0.27, 1.38, 1.69, 0.98, -0.75, -0.8], "lengths_angstrom": {"S11–H199": [3.15, 2.62, 1.8, 1.37, 1.4, 2.03, 2.08], "Mo12–H199": [2.03, 2.11, 2.9, 3.66, 4.37, 5.19, 5.28], "Mo23–H199": [2.05, 1.87, 1.79, 2.48, 3.29, 4.0, 4.13], "Mo26–H199": [2.05, 2.65, 3.46, 4.32, 5.24, 5.99, 6.15], "O158–H199": [4.91, 4.4, 3.56, 2.65, 1.81, 0.98, 0.97]}}, "r²SCAN": {"distance_along_it_angstrom": [0.0, 0.85, 1.76, 2.6, 3.6, 4.32, 5.16], "uncorrected_energy_eV": [0.0, 0.41, 1.44, 1.66, 0.94, -0.52, -0.63], "lengths_angstrom": {"S11–H199": [3.14, 2.5, 1.71, 1.38, 1.43, 1.97, 2.08], "Mo12–H199": [2.03, 2.19, 2.93, 3.61, 4.38, 5.02, 5.22], "Mo23–H199": [2.05, 1.85, 1.84, 2.51, 3.34, 3.94, 4.13], "Mo26–H199": [2.04, 2.77, 3.54, 4.3, 5.25, 5.84, 6.08], "O158–H199": [4.89, 4.23, 3.45, 2.63, 1.72, 0.99, 0.98]}}}, "hydrogen's_vibrations_in_r²SCAN": {"moving_atoms_with_all_others_held": ["H199"], "harmonic_modes_per_cm": {"start": [794, 826, 1052], "top": ["521i", 575, 2291], "end": [676, 786, 3301]}, "zero_point_energy_to_add_eV": {"barrier": {"H": 0.012, "D": 0.008}, "reverse_barrier": {"H": -0.118, "D": -0.083}, "reaction_energy": {"H": 0.13, "D": 0.092}}}, "rates": {"about": "Estimates as (kT/h) exp(−barrier/kT), with any zero-point term above, and with no entropy or tunnelling. They are for atoms that already lie as at that end, so the supply of a reactant isn't in them. A barrier under 0.15 eV has none, nor has a path with no top between its ends, or an end that is held or that lies over a dip. The isotope ratio is from the harmonic partition functions of the modes above. An error of 0.1 eV is a factor of 18 at 125 °C, and of 6 at 400 °C.", "forward at 125 °C": {"log10_per_second": {"HSE06": -8.9, "HISS": -9.5, "r²SCAN": -8.4}, "spread_in_decades": 1.1, "rate_over_that_with_D_for_every_moving_H": 1.0}, "forward at 400 °C": {"log10_per_second": {"HSE06": 0.3, "HISS": -0.1, "r²SCAN": 0.6}, "spread_in_decades": 0.7, "rate_over_that_with_D_for_every_moving_H": 1.2}, "reverse at 125 °C": {"log10_per_second": {"HSE06": -17.5, "HISS": -20.0, "r²SCAN": -14.8}, "spread_in_decades": 5.2, "rate_over_that_with_D_for_every_moving_H": 2.9}, "reverse at 400 °C": {"log10_per_second": {"HSE06": -4.8, "HISS": -6.3, "r²SCAN": -3.3}, "spread_in_decades": 3.0, "rate_over_that_with_D_for_every_moving_H": 2.0}}, "electrons_in_HSE06": {"gap of monolayer MoS₂, eV": 2.12, "start": {"iao_charges": {"H199": -0.24, "Mo26": 0.45, "Mo12": 0.45, "Mo23": 0.45, "S11": -0.16}, "localised orbitals over the valence edge of monolayer MoS₂": [{"eV": 1.17, "spin": "both", "filling": 0.0, "largest_shares": {"Mo26": 0.23, "Mo23": 0.14, "Mo12": 0.13, "H199": 0.08}}]}, "top": {"iao_charges": {"H199": 0.16, "Mo26": 0.39, "Mo12": 0.37, "Mo23": 0.36, "S11": -0.05}, "localised orbitals over the valence edge of monolayer MoS₂": [{"eV": -0.5, "spin": "both", "filling": 1.0, "largest_shares": {"Mo23": 0.14, "Mo12": 0.12, "Mo26": 0.1, "S13": 0.06}}, {"eV": 1.32, "spin": "both", "filling": 0.0, "largest_shares": {"Mo26": 0.26, "Mo23": 0.18, "Mo12": 0.06}}]}, "end": {"iao_charges": {"H199": 0.35, "Mo26": 0.38, "Mo12": 0.37, "Mo23": 0.37, "S11": -0.22}, "localised orbitals over the valence edge of monolayer MoS₂": [{"eV": -0.15, "spin": "both", "filling": 1.0, "largest_shares": {"Mo23": 0.14, "Mo12": 0.12, "Mo26": 0.12, "S13": 0.07}}, {"eV": 1.76, "spin": "both", "filling": 0.0, "largest_shares": {"Mo23": 0.26, "Mo12": 0.18, "Mo26": 0.13}}]}}, "ends_in_HSE06": {"start": [{"atom": "H199", "bonds_angstrom": {"Mo12": 2.031, "Mo26": 2.049, "Mo23": 2.053}, "bond_angles_degrees": [98.5, 98.5, 99.0]}, {"atom": "Mo26", "bonds_angstrom": {"H199": 2.049, "S15": 2.362, "S28": 2.378, "S27": 2.38, "S13": 2.383, "S16": 2.384}}, {"atom": "Mo12", "bonds_angstrom": {"H199": 2.031, "S4": 2.371, "S43": 2.372, "S5": 2.382, "S13": 2.383, "S44": 2.388}}, {"atom": "Mo23", "bonds_angstrom": {"H199": 2.053, "S25": 2.364, "S13": 2.372, "S11": 2.377, "S10": 2.378, "S24": 2.38}}, {"atom": "S11", "bonds_angstrom": {"Mo9": 2.374, "Mo23": 2.377, "Mo20": 2.396}, "bond_angles_degrees": [82.9, 83.2, 83.9]}], "end": [{"atom": "H199", "bonds_angstrom": {"O158": 0.971}}, {"atom": "Mo26", "bonds_angstrom": {"S15": 2.357, "S13": 2.361, "S27": 2.378, "S28": 2.378, "S16": 2.386}}, {"atom": "Mo12", "bonds_angstrom": {"S13": 2.361, "S4": 2.37, "S43": 2.371, "S5": 2.381, "S44": 2.392}}, {"atom": "Mo23", "bonds_angstrom": {"S13": 2.342, "S25": 2.367, "S11": 2.368, "S24": 2.374, "S10": 2.383}}, {"atom": "S11", "bonds_angstrom": {"Mo9": 2.361, "Mo23": 2.368, "Mo20": 2.398}, "bond_angles_degrees": [83.9, 84.2, 85.1]}]}, "near_atoms_in_HSE06_angstrom": {"start": {"H199": [-1.1, 1.63, 1.35], "S11": [0.44, -1.06, 0.8], "Mo23": [0.44, 0.74, 2.36], "S25": [1.98, 1.65, 0.81], "O158": [0.78, -1.0, -2.35], "O140": [-0.84, 0.93, -2.53], "S5": [-2.65, -1.07, 0.76], "Mo9": [-1.11, -2.0, 2.34], "Hf85": [1.33, 0.99, -2.96], "Hf90": [-1.24, -1.01, -3.12], "Mo20": [2.05, -2.02, 2.3], "Mo12": [-2.65, 0.74, 2.32], "S22": [3.62, -1.11, 0.73], "S10": [0.5, -1.09, 3.88], "S3": [-1.1, -3.83, 0.77], "Mo35": [3.64, 0.72, 2.28], "Mo26": [-1.1, 3.43, 2.33], "S13": [-1.11, 1.64, 3.9], "S8": [2.04, -3.86, 0.77], "S28": [0.46, 4.35, 0.79], "Hf57": [1.77, -2.54, -3.31], "S24": [2.06, 1.6, 3.87], "Mo38": [2.03, 3.45, 2.34], "S44": [-4.21, 1.64, 0.74], "S16": [-2.65, 4.35, 0.76], "Mo48": [-4.23, 3.45, 2.29]}, "top, those over 0.1 Å from the start": {"H199": [0.0, 0.0, 0.0], "S11": [0.31, -1.13, 0.72], "Mo23": [0.34, 0.78, 2.33], "S5": [-2.75, -1.02, 0.75], "Mo9": [-1.23, -1.98, 2.3], "S10": [0.42, -1.07, 3.81], "S3": [-1.21, -3.84, 0.76], "S24": [1.96, 1.63, 3.84]}, "end, those over 0.1 Å from the start": {"H199": [0.75, -1.17, -1.17], "S11": [0.44, -0.93, 0.87], "Mo23": [0.44, 0.88, 2.4], "S25": [1.96, 1.78, 0.83], "O158": [0.76, -1.21, -2.14], "O140": [-0.69, 0.89, -2.6], "S5": [-2.62, -0.94, 0.79], "Mo9": [-1.11, -1.89, 2.37], "Hf85": [1.41, 1.2, -3.06], "Mo20": [2.07, -1.9, 2.34], "Mo12": [-2.62, 0.87, 2.35], "S22": [3.63, -0.99, 0.76], "S10": [0.51, -0.97, 3.91], "S3": [-1.09, -3.72, 0.8], "Mo35": [3.64, 0.84, 2.3], "Mo26": [-1.09, 3.53, 2.35], "S13": [-1.11, 1.77, 3.92], "S8": [2.04, -3.73, 0.79], "S28": [0.47, 4.46, 0.81], "S24": [2.08, 1.74, 3.89], "Mo38": [2.05, 3.58, 2.36], "S44": [-4.17, 1.75, 0.76], "S16": [-2.62, 4.45, 0.77], "Mo48": [-4.22, 3.57, 2.29]}}, "other_routes_in_r²SCAN": ["Its top lies 0.08 eV over the given one's.", "Its top lies 0.07 eV over the given one's.", "Its end relaxed to quite another structure."], "run_times": ["r²SCAN relaxation in our DFT code (198 atoms): 98 s on 16 vCPUs (AMD EPYC).", "r²SCAN single point with a search for lower states in our DFT code, 4 runs (198 atoms): 454 to 1,665 s each on 16 vCPUs (AMD EPYC, Intel Xeon).", "sketches of the reaction's routes from a model of springs: 4 s on 2 vCPUs (AMD EPYC).", "searches for saddles and their ends with a learned potential, and not DFT (198 atoms): 27 s on one shared H100.", "r²SCAN single point in our DFT code, 4 runs (198 atoms): 78 to 96 s each on 16 vCPUs (Intel Xeon).", "r²SCAN relaxation of a reaction's end in our DFT code, 8 runs (198 atoms): 163 to 1,011 s each on 16 vCPUs (AMD EPYC, Intel Xeon).", "r²SCAN elastic band in our DFT code, 3 runs (198 atoms): 981 to 1,981 s each on 16 vCPUs (AMD EPYC).", "HSE06 relaxation in our DFT code (198 atoms): 648 s on 16 vCPUs (AMD EPYC).", "HSE06 single point with a search for lower states in our DFT code (198 atoms): 58 s on one H200.", "HSE06 relaxation of a reaction's end in our DFT code, 2 runs (198 atoms): 639 to 845 s each on 16 vCPUs (AMD EPYC).", "HSE06 elastic band in our DFT code (198 atoms): 5,398 s on 32 vCPUs (Intel Xeon).", "HSE06 single point with a search for lower states in our DFT code, 3 runs (198 atoms): 59 to 63 s each on one H100.", "HISS single point with a search for lower states in our DFT code, 4 runs (198 atoms): 86 to 153 s each on one H100.", "r²SCAN displacements of hydrogen in our DFT code, 3 runs (198 atoms): 232 to 361 s each on 16 vCPUs (Intel Xeon)."]}